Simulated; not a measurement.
{"material": "Pm-3m TiRe(110) on Cmcm HfSi₂(001)", "family": "joints between two conductors", "design": {"substrate": "HfSi2", "film": "TiRe", "fit": 1}, "method": "One abrupt interface between two stoichiometric slabs in vacuum, at 0 K, with the film strained to the substrate. Indices are on the axes of each space group's standard setting. Each crystal was relaxed beforehand in r²SCAN+rVV10 in VASP. The learned potential PET-MAD ranked its faces and endings, and with D3 chose the arrangement, and but for magnetic metals and some other magnets set the film's thinning and inner displacements and each slab's far face, which DFT holds as they are. r²SCAN+rVV10 in our DFT code (PAW, 480 eV, dipole correction) relaxed up to 6 Å on each side of the interface, and the same atoms of each slab alone, for up to three pairs of endings. The values are those of the pair with the highest work of separation less the cost of its two cuts, which is the potential's less what the bare slabs gain in DFT.", "check_against_measurements": {"summary": "The works were compared with published values for 30 pairs. The 6 pairs of solid elements, whose values rest on estimated surface energies, were 0.27 J/m² off (root mean square), but the 24 of a metal on a carbide, nitride or boride, mostly measured as liquid drops and then raised by 28% (the median by which the solid metals' calculated surface energies exceed their liquids' measured surface tensions), were 1.3 J/m² too high on average, and their differences hardly beat predicting none (1.15 against 1.26 J/m²). The work functions of 41 faces, nearly all of elements, were 0.31 eV off, and 0.11 eV too low on average. Works between other compounds, and the distance, are unchecked. About a fifth of the library was added after this comparison: most of its magnets, ordered alloys and semimetals, every crystal of over 24 atoms, and those with Pr, Nd or a noble gas.", "properties": {"work of separation": {"bar": "missed, with an error in a change of 1.18 J/m², against a bar of 0.45 and 1.44 for predicting no change", "least_change_taken_as_resolved": "1.45 J/m²"}, "contact potential": {"bar": "missed, with an error in a change of 0.41 eV, against a bar of 0.30 and 0.82 for predicting no change", "least_change_taken_as_resolved": "0.45 eV"}}}, "warnings": ["Nothing tests how far the two crystals would react in time, or whether this interface could be grown. Other faces, endings or oxygen contents can give very different values."], "substrate": {"formula": "HfSi2", "space_group": "Cmcm", "lattice_lengths_A": [3.649, 14.542, 3.638], "face": "(001)", "cells_in_the_ending": 1, "outer_planes_before_relaxing": "HfSi₂, HfSi₂ at 1.8 Å", "on_the_relaxed_bare_face": "each element's outermost atom lies at a depth of 0.0 Å for Si and 0.2 Å for Hf", "bare_work_function_eV": 4.47}, "film": {"formula": "TiRe", "space_group": "Pm-3m", "lattice_lengths_A": [3.097, 3.097, 3.097], "face": "(110)", "cells_in_the_ending": 1, "outer_planes_before_relaxing": "TiRe, TiRe at 2.2 Å", "on_the_relaxed_bare_face": "each element's outermost atom lies at a depth of 0.0 Å for Re and 0.0 Å for Ti", "note": "The lattice lengths are the unstrained crystal's, and the bare levels the strained film's.", "bare_work_function_eV": 4.81}, "fit": "6 cells of TiRe(110) on 3 of HfSi₂(001), with [001] along [310], in 79.6 Å² and 135 atoms; the film is strained by +2.1% and −4.2% in the plane and +1.5% along its normal", "values": {"work_of_separation_J_per_m2": 4.14, "shortest_distance_across_A": 2.37, "contact_potential_eV": 0.34}, "standard_errors": {}, "definitions": {"work_of_separation_J_per_m2": "The energy to part the interface into two relaxed slabs, with the film still strained.", "shortest_distance_across_A": "The shortest distance between an atom of the substrate and one of the film.", "contact_potential_eV": "The film's work function less the substrate's, on the bare faces that join."}, "search": ["the learned potential PET-MAD, with D3's dispersion, relaxed 32 placings, and has a work of separation of 4.95 J/m² for this one", "HfSi₂ ends, before relaxing and in one cell of its face, in HfSi₂, HfSi₂ at 1.8 Å", "TiRe ends, before relaxing and in one cell of its face, in TiRe, TiRe at 2.2 Å"], "other_endings": [], "bonding": "shortest distance across 2.37 Å (Re–Si, the film's atom first); contacts within 1.17 times their covalent radii and 0.7 Å of both atoms' shortest: Re–Si 13.8 per nm² at 2.37–2.99 Å, Ti–Si 10.0 per nm² at 2.57–2.81 Å, Re–Hf 6.3 per nm² at 2.66–3.08 Å, Ti–Hf 5.0 per nm² at 2.86–2.91 Å", "structure": {"cell_A": [[5.474, 7.271, 0.0], [-5.474, 7.271, 0.0], [0.0, 0.0, 38.4]], "symbols": "Hf Si Si Hf Si Si Hf Si Si Hf Si Si Hf Si Si Hf Si Si Hf Si Si Hf Si Si Hf Si Si Hf Si Si Hf Si Si Hf Si Si Hf Si Si Hf Si Si Hf Si Si Hf Si Si Hf Si Si Hf Si Si Hf Si Si Hf Si Si Hf Si Si Ti Re Ti Re Ti Re Ti Re Ti Re Ti Re Ti Re Ti Re Ti Re Ti Re Ti Re Ti Re Ti Re Ti Re Ti Re Ti Re Ti Re Ti Re Ti Re Ti Re Ti Re Ti Re Ti Re Ti Re Ti Re Ti Re Ti Re Ti Re Ti Re Ti Re Ti Re Ti Re Ti Re Ti Re Ti Re Ti Re", "substrate_atoms": 63, "positions_from_the_learned_potential_A": [[1.83, 8.79, 7.33], [-3.64, 6.73, 7.06], [0.01, 10.86, 7.34], [0.0, 13.04, 8.98], [0.0, 7.99, 9.05], [1.83, 10.91, 9.01], [1.83, 8.81, 10.88], [-3.65, 6.47, 10.86], [0.0, 10.91, 10.89], [-0.0, 13.01, 12.68], [0.0, 8.05, 12.68], [1.82, 10.91, 12.68], [1.82, 8.79, 14.51], [-3.65, 6.46, 14.47], [0.01, 10.91, 14.49], [0.04, 13.05, 16.31], [-0.06, 7.88, 16.26], [1.81, 10.89, 16.32], [1.6, 8.74, 18.02], [-3.62, 6.57, 18.32], [-0.03, 11.03, 18.19], [-1.82, 8.79, 7.33], [3.65, 6.73, 7.06], [1.83, 3.59, 7.34], [1.83, 5.77, 8.98], [-3.65, 7.99, 9.05], [-1.82, 10.91, 9.01], [-1.82, 8.81, 10.88], [3.65, 6.47, 10.86], [1.83, 3.64, 10.89], [1.82, 5.74, 12.68], [-3.65, 8.05, 12.68], [-1.82, 10.91, 12.68], [-1.83, 8.81, 14.48], [3.66, 6.53, 14.54], [1.83, 3.66, 14.54], [1.83, 5.78, 16.34], [-3.61, 7.92, 16.3], [-1.78, 10.96, 16.28], [-1.81, 8.77, 17.95], [3.89, 6.84, 18.41], [2.29, 3.93, 18.29], [0.0, 1.52, 7.33], [0.0, 6.73, 7.06], [-1.82, 3.59, 7.34], [-1.82, 5.77, 8.98], [3.65, 7.99, 9.05], [0.0, 3.64, 9.01], [0.0, 1.54, 10.88], [0.0, 6.47, 10.86], [-1.82, 3.64, 10.89], [-1.82, 5.74, 12.68], [3.65, 8.05, 12.68], [-0.0, 3.64, 12.68], [0.01, 1.53, 14.5], [-0.01, 6.4, 14.47], [-1.82, 3.62, 14.52], [-1.88, 5.71, 16.28], [3.68, 8.06, 16.4], [-0.03, 3.7, 16.26], [0.26, 1.71, 18.03], [-0.18, 6.48, 18.25], [-1.97, 3.57, 18.17], [0.85, 8.9, 31.34], [-1.89, 8.9, 31.26], [-0.98, 10.11, 29.12], [-0.06, 7.69, 29.18], [0.85, 8.9, 26.95], [-1.89, 8.9, 26.94], [-0.97, 10.11, 24.74], [-0.07, 7.68, 24.74], [0.86, 8.92, 22.58], [-1.88, 8.9, 22.56], [-0.94, 10.07, 20.39], [-0.03, 7.73, 20.33], [-0.98, 6.48, 31.34], [-3.72, 6.48, 31.26], [-2.8, 7.69, 29.12], [-1.89, 5.26, 29.18], [-0.98, 6.48, 26.95], [-3.71, 6.47, 26.94], [-2.8, 7.68, 24.74], [-1.89, 5.27, 24.7], [-0.97, 6.48, 22.49], [-3.72, 6.47, 22.49], [-2.86, 7.73, 20.45], [-1.88, 5.36, 19.93], [2.67, 4.06, 31.34], [-0.07, 4.05, 31.26], [0.85, 5.27, 29.12], [1.76, 2.84, 29.18], [2.67, 4.05, 26.95], [-0.06, 4.05, 26.94], [0.84, 5.26, 24.71], [1.77, 2.84, 24.75], [2.67, 4.04, 22.52], [-0.06, 4.07, 22.47], [0.9, 5.25, 20.27], [1.74, 2.79, 20.31], [-2.8, 4.06, 31.34], [-0.07, 11.33, 31.26], [0.85, 12.54, 29.12], [1.76, 10.11, 29.18], [-2.8, 4.05, 26.95], [-0.06, 11.32, 26.94], [0.85, 12.54, 24.72], [1.77, 10.12, 24.73], [-2.8, 4.08, 22.47], [-0.06, 11.33, 22.49], [0.8, 12.52, 20.27], [1.83, 10.18, 20.28], [0.85, 1.63, 31.34], [3.58, 8.9, 31.26], [-0.98, 2.84, 29.12], [-0.06, 0.42, 29.18], [0.85, 1.63, 26.95], [3.59, 8.9, 26.94], [-0.98, 2.85, 24.73], [-0.07, 0.41, 24.75], [0.84, 1.63, 22.59], [3.59, 8.92, 22.56], [-0.97, 2.85, 20.42], [-0.12, 0.38, 20.35], [4.5, 6.48, 31.34], [1.76, 6.48, 31.26], [2.67, 7.69, 29.12], [3.59, 5.26, 29.18], [4.5, 6.48, 26.95], [1.76, 6.47, 26.94], [2.67, 7.69, 24.74], [3.59, 5.26, 24.72], [4.5, 6.46, 22.54], [1.75, 6.46, 22.51], [2.67, 7.7, 20.51], [3.58, 5.21, 20.21]], "relaxed_positions_A": [[1.83, 8.79, 7.33], [-3.64, 6.73, 7.06], [0.01, 10.86, 7.34], [0.0, 13.04, 8.98], [0.0, 7.99, 9.05], [1.83, 10.91, 9.01], [1.83, 8.81, 10.88], [-3.65, 6.47, 10.86], [0.0, 10.91, 10.89], [0.0, 13.01, 12.68], [0.0, 8.05, 12.68], [1.82, 10.91, 12.68], [1.82, 8.77, 14.51], [-3.66, 6.46, 14.49], [0.0, 10.91, 14.51], [0.03, 13.03, 16.35], [-0.05, 7.91, 16.27], [1.8, 10.86, 16.34], [1.64, 8.72, 18.07], [-3.68, 6.57, 18.34], [0.01, 10.98, 18.23], [-1.82, 8.79, 7.33], [3.65, 6.73, 7.06], [1.83, 3.59, 7.34], [1.83, 5.77, 8.98], [-3.65, 7.99, 9.05], [-1.82, 10.91, 9.01], [-1.82, 8.81, 10.88], [3.65, 6.47, 10.86], [1.83, 3.64, 10.89], [1.82, 5.74, 12.68], [-3.65, 8.05, 12.68], [-1.82, 10.91, 12.68], [-1.83, 8.79, 14.48], [3.66, 6.51, 14.53], [1.83, 3.66, 14.55], [1.86, 5.77, 16.39], [-3.62, 7.95, 16.32], [-1.78, 10.9, 16.33], [-1.8, 8.7, 18.03], [3.84, 6.84, 18.4], [2.21, 3.83, 18.29], [0.0, 1.52, 7.33], [0.0, 6.73, 7.06], [-1.82, 3.59, 7.34], [-1.82, 5.77, 8.98], [3.65, 7.99, 9.05], [0.0, 3.64, 9.01], [0.0, 1.54, 10.88], [0.0, 6.47, 10.86], [-1.82, 3.64, 10.89], [-1.82, 5.74, 12.68], [3.65, 8.05, 12.68], [0.0, 3.64, 12.68], [0.02, 1.53, 14.51], [0.0, 6.42, 14.5], [-1.83, 3.62, 14.52], [-1.88, 5.71, 16.33], [3.68, 8.06, 16.38], [0.0, 3.7, 16.29], [0.21, 1.7, 18.07], [-0.11, 6.49, 18.27], [-1.98, 3.59, 18.19], [0.82, 8.91, 31.38], [-1.91, 8.91, 31.31], [-1.0, 10.13, 29.16], [-0.09, 7.7, 29.22], [0.83, 8.91, 26.99], [-1.91, 8.91, 26.98], [-0.99, 10.12, 24.78], [-0.09, 7.69, 24.78], [0.84, 8.92, 22.61], [-1.9, 8.9, 22.6], [-0.97, 10.07, 20.46], [-0.06, 7.72, 20.37], [-1.0, 6.49, 31.38], [-3.74, 6.49, 31.31], [-2.82, 7.7, 29.16], [-1.91, 5.28, 29.22], [-1.0, 6.49, 26.99], [-3.73, 6.48, 26.98], [-2.82, 7.69, 24.77], [-1.91, 5.28, 24.76], [-1.0, 6.48, 22.53], [-3.76, 6.47, 22.55], [-2.93, 7.73, 20.52], [-1.91, 5.41, 19.87], [2.65, 4.07, 31.38], [-0.09, 4.07, 31.31], [0.83, 5.28, 29.16], [1.74, 2.85, 29.22], [2.65, 4.06, 26.99], [-0.08, 4.06, 26.98], [0.82, 5.27, 24.76], [1.74, 2.85, 24.79], [2.64, 4.04, 22.57], [-0.08, 4.07, 22.52], [0.9, 5.25, 20.33], [1.7, 2.78, 20.36], [-2.82, 4.07, 31.38], [-0.09, 11.34, 31.31], [0.83, 12.55, 29.16], [1.74, 10.12, 29.22], [-2.82, 4.06, 26.99], [-0.08, 11.33, 26.98], [0.83, 12.54, 24.76], [1.75, 10.13, 24.78], [-2.82, 4.09, 22.51], [-0.09, 11.33, 22.53], [0.76, 12.53, 20.34], [1.82, 10.22, 20.29], [0.82, 1.64, 31.38], [3.56, 8.91, 31.31], [-1.0, 2.85, 29.16], [-0.09, 0.43, 29.22], [0.83, 1.64, 26.99], [3.57, 8.91, 26.98], [-1.01, 2.86, 24.77], [-0.09, 0.42, 24.8], [0.8, 1.63, 22.63], [3.56, 8.91, 22.58], [-0.99, 2.86, 20.45], [-0.15, 0.36, 20.34], [4.47, 6.49, 31.38], [1.74, 6.49, 31.31], [2.65, 7.7, 29.16], [3.56, 5.28, 29.22], [4.48, 6.49, 26.99], [1.74, 6.48, 26.98], [2.65, 7.7, 24.79], [3.56, 5.27, 24.78], [4.46, 6.47, 22.57], [1.73, 6.47, 22.56], [2.64, 7.68, 20.54], [3.53, 5.19, 20.2]], "largest_force_eV_per_A": 0.073}, "run_times": ["structure search with the learned potential PET-MAD and D3 (135 atoms): 221 s on 16 vCPUs (AMD EPYC).", "r²SCAN+rVV10 relaxation of a slab in our DFT code, 3 runs (63 to 135 atoms): 49 to 261 s each on 16 vCPUs (AMD EPYC, Intel Xeon).", "r²SCAN+rVV10 single point of a slab in our DFT code, 3 runs (63 to 135 atoms): 48 to 283 s each on 16 vCPUs (AMD EPYC, Intel Xeon)."]}